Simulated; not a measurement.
{"formula": "Cr2Ni9Ga", "space_group": "P4/mmm", "property": "Bader charges", "method": {"name": "r²SCAN, with Bader's analysis of the density", "program": "our DFT code", "known_error": "In our tests on over 100 crystals, our DFT code's and VASP's mean charges of an element differed by 0.01 e in the median, and by about 0.3 e at most, in perchlorates, where our DFT code's match a calculation with all the electrons."}, "notes": ["Sites are numbered by element in the order of the structure's list, and are given only where an element's atoms differ by 0.05 e or more.", "A Bader charge is not an oxidation state: in a salt it's usually smaller, and in an alloy it also counts how the atoms share the space.", "Our own script averages the atoms' charges, and gives any maximum of the density on a bond between two like atoms of a non-metal or metalloid to those atoms.", "Electrons between the atoms, as in an electride, count as an atom's unless the density has a maximum there.", "The remaining notes are on the crystal's structure and ground state.", "r²SCAN puts the magnetic metals Cr, Fe and Co too low in energy beside many of their compounds, so one that has been made can seem unstable, most of all where that element is among its competing phases.", "r²SCAN can give a metal moments that are too large, or that the real one lacks, and can choose the wrong order."], "values": {"mean_charges_e": {"Cr": 0.85, "Ni": -0.24, "Ga": 0.44}, "charges_of_unlike_sites_e": {"Ni1": -0.15, "Ni2": -0.28, "Ni3": -0.28, "Ni4": -0.22}, "mean_basin_volumes_Å3": {"Cr": 9.7, "Ni": 11.3, "Ga": 10.9}}, "structure": {"cell": {"a": 3.524, "c": 10.62}, "sites": [["Cr", "2g", 0, 0, 0.3329], ["Ni", "1c", 0.5, 0.5, 0], ["Ni", "2e", 0, 0.5, 0.5], ["Ni", "2h", 0.5, 0.5, 0.3324], ["Ni", "4i", 0, 0.5, 0.1674], ["Ga", "1a", 0, 0, 0]], "relaxed_in": "r²SCAN", "starting_structure": "a calculated one from the Alexandria database"}, "ground_state": {"method": "r²SCAN", "program": "our DFT code", "energy_above_hull_meV_per_atom": 15, "magnetic_order": "ferrimagnetic"}, "run_times": {"this_property": ["Our DFT code, r²SCAN single point with Bader charges (12 atoms, 800 k-points, spin-polarised): 58 s on 16 vCPUs (AMD EPYC)."]}}